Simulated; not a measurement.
{"formula": "YCrS3", "space_group": "Pnma", "property": "Bader charges", "method": {"name": "r²SCAN, with Bader's analysis of the density", "program": "our DFT code", "known_error": "In our tests on over 100 crystals, our DFT code's and VASP's mean charges of an element differed by 0.01 e in the median, and by about 0.3 e at most, in perchlorates, where our DFT code's match a calculation with all the electrons."}, "notes": ["A Bader charge is not an oxidation state: in a salt it's usually smaller, and in an alloy it also counts how the atoms share the space.", "Our own script averages the atoms' charges, and gives any maximum of the density on a bond between two like atoms of a non-metal or metalloid to those atoms.", "The remaining notes are on the crystal's structure and ground state.", "r²SCAN can choose the wrong magnetic order, or give one to a crystal that really has none."], "caution": "The crystal's structure or ground state is in some doubt; see the notes after the results.", "structure": {"cell": {"a": 6.785, "b": 9.063, "c": 6.201}, "sites": [["Y", "4c", 0.1023, 0.25, 0.4594], ["Cr", "4a", 0, 0, 0], ["S", "4c", 0.4679, 0.25, 0.6268], ["S", "8d", 0.1876, 0.5582, 0.6778]], "relaxed_in": "r²SCAN", "starting_structure": "a calculated one from the Alexandria database"}, "values": {"mean_charges_e": {"Y": 2.04, "Cr": 1.42, "S": -1.15}, "mean_basin_volumes_Å3": {"Y": 14.0, "Cr": 9.7, "S": 23.9}}, "ground_state": {"method": "r²SCAN", "program": "our DFT code", "energy_above_hull_meV_per_atom": 19, "magnetic_order": "ferromagnetic", "kind_of_order_is_decided_in_this_method": false}, "notes_on_the_results": {"notes": ["The remaining notes are on the crystal's structure and ground state.", "The magnetic order is undecided, since the lowest states are too close to rank with confidence.", "The gap depends on the order: in r²SCAN and on the same k-points, another state, with opposed spins and no net moment, has a gap that is 0.23 eV wider.", "Without a U, the gap in r²SCAN of a compound with moments on an open d shell can be several times too narrow."]}, "run_times": {"this_property": ["Our DFT code, r²SCAN single point with Bader charges (20 atoms, 96 k-points, spin-polarised): 33 s on 16 vCPUs (AMD EPYC)."]}}